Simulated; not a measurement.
{"formula": "YCu2Zn3", "space_group": "P6/mmm", "property": "plasma frequency and Fermi velocity", "method": {"name": "r²SCAN", "program": "The DFT code and BoltzTraP2 26.3.1", "known_error": "In our tests on 28 metals, its plasma frequencies missed the measured ones by 13% in the median and were mostly too high, most of all in the magnets Fe and FeSn, at 1.7 and 2.6 times the measured."}, "notes": ["BoltzTraP2 interpolated the bands from 444 irreducible k-points. The sums over the Fermi surface are at 300 K, without spin–orbit coupling. The plasma frequency is Drude's, unscreened. All electrons are taken to have one mean free path λ, which isn't calculated. Correlations that make electrons heavier are left out."], "values": {"plasma_frequency_eV": 5.62, "rms_fermi_velocity_1e5_m_per_s": 6.42, "resistivity_times_mean_free_path_1e-16_ohm_m2": 10.9, "lowest_plasma_frequency_eV": 5.22, "highest_plasma_frequency_eV": 6.32, "resistivity_times_mean_free_path_along_best_axis_1e-16_ohm_m2": 9.13, "resistivity_times_mean_free_path_along_worst_axis_1e-16_ohm_m2": 12.1}, "structure": {"cell": {"a": 5.118, "c": 4.136}, "sites": [["Y", "1a", 0, 0, 0], ["Cu", "2c", "1/3", "2/3", 0], ["Zn", "3g", 0.5, 0, 0.5]], "relaxed_in": "r²SCAN", "starting_structure": "a calculated one from the Alexandria database"}, "ground_state": {"method": "r²SCAN", "program": "dft", "energy_above_hull_meV_per_atom": 0, "magnetic_order": "none"}, "notes_on_the_results": {"notes": ["The plasma frequency is 5.22 eV in the ab plane and 6.32 along c, with a root mean square of 5.62. On their own k-mesh, these sums have 0.46 states per eV and atom at the Fermi level.", "The resistivity times λ is 12.1 × 10⁻¹⁶ Ω m² in the ab plane and 9.13 along c, with a harmonic mean of 10.9."]}, "run_times": {"this_property": ["r²SCAN single point with band energies, 4 runs (6 atoms, 640 k-points): from 13 s (bands at 72 k-points) to 30 s (bands at 320 k-points) on 4 vCPUs (AMD EPYC), summing to 83 s.", "r²SCAN single point with band energies (6 atoms, 640 k-points, bands at 444 k-points): 7 s on 16 vCPUs (AMD EPYC).", "BoltzTraP2, band interpolation and Boltzmann transport, 3 runs (6 atoms, 5 bands): from 9 s (189 irreducible k-points) to 11 s (72 irreducible k-points) on 4 vCPUs (AMD EPYC), summing to 29 s.", "Together these used 9.3 vCPU-minutes."]}}